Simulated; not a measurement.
{"formula": "Ba2Fe3O8", "space_group": "P-1", "property": "refractive index and optical absorption", "method": {"name": "r²SCAN+U by independent particles, moved to HSE06's gap, without excitons, local fields, phonons or spin–orbit coupling", "program": "dft", "known_error": "We have no test on magnets, and in our tests on 54 other crystals with direct gaps over 1.2 eV, it missed the refractive index measured below the gap by 3% on average."}, "notes": ["In a magnet one shift for all transitions is crude, and those within an ion's own shell, which colour many such crystals, are missing.", "The onsets share the error of HSE06's gap. In our tests on 44 magnetic insulators of 3d metals, HSE06 missed the measured gap, mostly an edge of absorption, by 0.7 eV on average, and was usually too wide.", "The remaining notes are on the crystal's structure and ground state.", "In our tests on oxides, the gap in r²SCAN with a U missed measured ones by 0.5 eV on average, and was about as often too wide as too narrow.", "r²SCAN+U can choose the wrong magnetic order, or give one to a crystal that really has none.", "With a U, an order of the d orbitals can distort a crystal far more than it really does."], "caution": "The crystal's structure or ground state is in some doubt; see the notes after the results.", "values": {"refractive_index_at_long_wavelengths": 2.32, "electronic_permittivity": 5.36, "refractive_index_at_589_nm": 2.57, "refractive_index_at_589_nm_by_polarisation": {"at 38° from c": 2.19, "at 46° from b": 2.56, "at 33° from a": 2.9}, "birefringence_at_long_wavelengths": 0.493, "birefringence_at_589_nm": 0.706, "abbe_number": null, "onset_of_direct_absorption_at_1_per_μm_eV": 2.48, "onset_above_band_gap_eV": 0.32, "onset_of_direct_absorption_at_10_per_μm_eV": 2.65, "direct_absorption_at_589_nm_per_μm": 0, "efficiency_of_an_ideal_solar_cell_0.5_μm_thick_by_direct_absorption_percent": 11.3}, "structure": {"cell": {"a": 5.265, "b": 6.391, "c": 6.476, "alpha": 110.29, "beta": 112.62, "gamma": 94.62}, "sites": [["Ba", "2i", 0.2534, 0.7198, 0.4456], ["Fe", "1a", 0, 0, 0], ["Fe", "2i", 0.4206, 0.2716, 0.9681], ["O", "2i", 0.1019, 0.0242, 0.7617], ["O", "2i", 0.2507, 0.2878, 0.1844], ["O", "2i", 0.3051, 0.4718, 0.7899], ["O", "2i", 0.3613, 0.8746, 0.1546]], "relaxed_in": "r²SCAN+U (U = 2.5 eV on Fe)", "starting_structure": "a guess, made by putting other elements into a known structure and scaling its cell"}, "ground_state": {"method": "r²SCAN+U", "program": "dft", "energy_above_hull_meV_per_atom": 54, "magnetic_order": "antiferromagnetic"}, "notes_on_the_results": {"notes": ["Every transition is moved up by 1.09 eV, which makes the least direct gap 2.42 eV, as in HSE06. The band gap in HSE06 is 2.15 eV, and without phonons nothing is absorbed between the two.", "The transition across r²SCAN+U's least direct gap is weak: its Kane energy 2|p|²/m is 0.01 eV, as a mean over polarisations. The first transition at that point whose mean Kane energy is 1 eV or more lies 2.92 eV higher.", "Some polarisation reaches 1 per μm at 2.44 eV, and at 2.59 eV all of them do, a spread of 0.15 eV. The first polarisation lies at 10° from a and the last nearly perpendicular to the ab plane, 87° apart.", "Up to 9 eV, the mean ε₂, smoothed, has peaks of 3.7 at 3.2 eV, 5.4 at 4.4 eV and 4.3 at 6.4 eV.", "The mean index rises by 0.4895 from 656 to 486 nm, for an Abbe number of 3.2, which doesn't count, since the crystal absorbs at or near those wavelengths.", "Sunlight (AM1.5G) offers 11.4 mA/cm² above the band gap of 2.15 eV, of which a film 500 nm thick on a mirror, with no reflection at its front, absorbs 6.6 by direct transitions. With only the radiative loss of a perfect absorber with that gap, a film's efficiency would be 11.3%.", "The remaining notes are on the crystal's structure and ground state.", "The crystal's relaxation began in space group C2/m with 13 atoms in the primitive cell, and didn't keep that symmetry.", "Against the structure on which the magnetic orders were first compared, the lowest one's relaxation strains the crystal by up to 8.4% and shifts atoms by up to 0.92 Å."]}, "run_times": {"this_property": ["HSE06 single point with band energies (26 atoms, 24 k-points, bands at 7 k-points, spin-polarised): 89 s on 16 vCPUs (AMD EPYC).", "r²SCAN+U single point with independent-particle optics, 2 runs (26 atoms, 126 k-points, spin-polarised): 80 s (1 k-point for the optics, 84 empty bands) and 56 min (129 empty bands) on 16 vCPUs (AMD EPYC).", "Together these used 16 vCPU-hours."]}}